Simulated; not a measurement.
{"formula": "TlAgO2", "space_group": "R-3m", "property": "surface energy and work function", "of": {"face": "(0 1 -1 2)", "termination": "O, with TlAg at 0.61 Å beneath it as cut"}, "method": {"name": "r²SCAN on a slab", "program": "dft", "known_error": "In our r²SCAN tests, work functions were 0.2 eV too low on average and up to 0.7 (37 faces of 16 crystals), and five elements' mean surface energies within 21% of measurement; compounds' are untested."}, "notes": ["The surface stress is rough: in our test on one face of a metal, it went from 0.8 to 1.9 N/m with the mesh and the thickness.", "The cut breaks 8.7 Tl–O (2.28 Å) bonds per nm², for the two new faces together.", "The slab is bare and stoichiometric. A learned potential (PET-OMat) chose its cut and starting positions, from which r²SCAN relaxed it. A reconstruction may have been missed, and no other thickness was tried.", "The values leave out spin–orbit coupling.", "The remaining notes are on the crystal's structure and ground state.", "r²SCAN puts Cu's and Ag's filled d levels too high, so such a compound's gap is typically 0.8 to 1.5 eV too narrow, and can close."], "structure": {"cell": {"a": 3.427, "c": 19.199}, "sites": [["Tl", "3a", 0, 0, 0], ["Ag", "3b", 0, 0, 0.5], ["O", "6c", 0, 0, 0.3921]], "relaxed_in": "r²SCAN", "starting_structure": "a calculated one from the Materials Cloud three-dimensional crystals database, as copied in the data set Massive Atomic Diversity", "slab": {"atoms": 24, "thickness_A": 17.0, "surface_cell": {"a": 3.43, "b": 6.7, "gamma": 90.0}}}, "values": {"surface_energy_J_per_m2": 0.53, "work_function_eV": 5.57, "tensile_surface_stress_averaged_over_directions_N_per_m": 1.1, "outer_atoms_move_out_from_slab_middle_A": {"O": -0.04}}, "ground_state": {"method": "r²SCAN", "program": "dft", "energy_above_hull_meV_per_atom": 0, "magnetic_order": "none"}, "run_times": {"this_property": ["The learned potential PET-OMat, first guess at the structure, which DFT may not use (4 atoms): 13 s on 4 vCPUs (AMD EPYC).", "The learned potential PET-OMat, screening and relaxations of candidate slabs, 3 runs (at most 112 atoms): from 52 s (1 face) to 3.2 min (12 faces) on 16 vCPUs (AMD EPYC), summing to 5.2 min.", "r²SCAN relaxation in a fixed cell, 4 runs (cell with vacuum): from 28 s (16 atoms, 77 k-points, 4 steps) to 3.0 min (40 atoms, 36 k-points, 5 steps) on 16 vCPUs (Intel Xeon), summing to 6.7 min.", "r²SCAN single point, 6 runs: from 20 s (24 atoms, 144 k-points, cell with vacuum) to 3.5 min (40 atoms, 72 k-points, cell with vacuum) on 16 vCPUs, summing to 8.0 min.", "r²SCAN single point (4 atoms, 3,312 k-points): 36 s on 4 vCPUs (Intel Xeon).", "r²SCAN single point with band energies (40 atoms, 72 k-points, bands at 20 k-points, cell with vacuum): 2.8 min on 16 vCPUs (Intel Xeon).", "Together these used 6.1 vCPU-hours.", "These runs were for 4 cuts of its faces together."]}}